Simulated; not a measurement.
{"formula": "Mg3ZnTe4", "space_group": "P-43m", "property": "band gap", "method": {"name": "HSE06, without phonons or spin–orbit coupling, but for the values that name the coupling", "program": "dft", "known_error": "In our tests on 150 semiconductors to which it gave 1 to 4 eV, HSE06 missed the measured gap by 0.3 eV on average, and was up to about 1 eV too narrow in ionic ones."}, "notes": ["The change that spin–orbit coupling makes to the gap is from HSE06 made self-consistent with it.", "In our tests on 16 gaps under 4 eV, HSE06 with the coupling was 0.2 eV narrower than measured on average, and it can be 1 eV narrower in an ionic crystal."], "structure": {"cell": {"a": 6.351}, "sites": [["Mg", "3c", 0, 0.5, 0.5], ["Zn", "1a", 0, 0, 0], ["Te", "4e", 0.242, 0.242, 0.242]], "relaxed_in": "r²SCAN+rVV10", "starting_structure": "a calculated one from the Alexandria database"}, "values": {"band_gap_eV": 2.82, "gap_type": "direct", "valence_top_at": "Γ", "conduction_bottom_at": "Γ", "least_direct_gap_eV": 2.82, "band_gap_with_spin_orbit_eV": 2.53, "least_direct_gap_with_spin_orbit_eV": 2.53}, "ground_state": {"method": "r²SCAN+rVV10", "program": "dft", "energy_above_hull_meV_per_atom": 15, "band_gap_eV": 2.41, "band_gap_with_spin_orbit_eV": 2.15, "magnetic_order": "none"}, "run_times": {"this_property": ["HSE06 single point (8 atoms, 32 k-points): 14 s on 16 vCPUs (Intel Xeon).", "HSE06 single point with band energies (8 atoms, 3×3×3 k-mesh, bands at 1 k-point): 20 s on 16 vCPUs (AMD EPYC).", "HSE06+SOC single point with band energies (8 atoms, 3×3×3 k-mesh, bands at 1 k-point): 2.1 min on 16 vCPUs (AMD EPYC).", "Together these used 42 vCPU-minutes."]}}